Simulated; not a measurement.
{"formula": "HIO3", "space_group": "P2_12_12_1", "property": "effective masses", "method": {"name": "r²SCAN+rVV10 without spin–orbit coupling or phonons, as the bare bands' conductivity masses, averaged over each edge's carriers at 300 K", "program": "The DFT code and BoltzTraP2 26.3.1", "known_error": "We have no test on bands as narrow as its holes', whose masses depend strongly on the functional, and whose real carriers often hop as small polarons, while in our tests the electrons' masses of 12 semiconductors were 8% off HSE06's."}, "notes": ["A carrier's mass is the harmonic mean over directions.", "The distance to the next band is the least at one k-point, among the states within 0.1 eV of the edge.", "Spin–orbit coupling on its heavy atoms can change the masses markedly.", "Coordinates of k are in the reciprocal axes of the conventional cell.", "The remaining notes are on the crystal's structure and ground state.", "The gap in r²SCAN+rVV10 is typically 20 to 30% too narrow, by our tests.", "With spin–orbit coupling a gap in r²SCAN+rVV10 is usually too narrow, so it needn't be nearer the real one than the gap without."], "structure": {"cell": {"a": 5.449, "b": 5.782, "c": 7.587}, "sites": [["H", "4a", 0.2411, 0.1755, 0.3678], ["I", "4a", 0.2102, 0.5916, 0.338], ["O", "4a", 0.0724, 0.9748, 0.2566], ["O", "4a", 0.1, 0.6657, 0.5538], ["O", "4a", 0.16, 0.6968, 0.9203]], "relaxed_in": "r²SCAN+rVV10", "starting_structure": "a measured one, of the deuterated compound, from the Crystallography Open Database"}, "values": {"electron_mass_mₑ": 1.6, "electron_masses_by_direction_mₑ": {"along c": 1.1, "along a": 2.1, "along b": 2.3}, "electron_density_of_states_mass_mₑ": 2.0, "effective_density_of_conduction_states_at_300_K_per_cm3": 7.3e+19, "conduction_bottom_at": "Γ", "distance_to_the_next_conduction_band_eV": 0.06, "hole_mass_mₑ": 3.1, "hole_masses_by_direction_mₑ": {"along b": 2.1, "along a": 3.2, "along c": 5.9}, "hole_density_of_states_mass_mₑ": 4.8, "effective_density_of_valence_states_at_300_K_per_cm3": 2.6e+20, "valence_top_at": "near k = (0.23, 0, 0)", "distance_to_the_next_valence_band_eV": 0.0}, "ground_state": {"method": "r²SCAN+rVV10", "program": "dft", "energy_above_hull_meV_per_atom": 0, "magnetic_order": "none"}, "notes_on_the_results": {"notes": ["The remaining notes are on the crystal's structure and ground state.", "Its volume ends 5% smaller than in the measured structure from which it began. The calculation leaves out thermal and zero-point expansion."]}, "run_times": {"this_property": ["r²SCAN+rVV10 single point with band energies, 5 runs (20 atoms, 36 k-points): from 10 s (bands at 54 k-points) to 39 s (bands at 320 k-points) on 16 vCPUs (AMD EPYC), summing to 1.9 min.", "r²SCAN+rVV10 single point with band energies (20 atoms, 36 k-points, bands at 1 k-point): 13 s on 4 vCPUs (AMD EPYC).", "BoltzTraP2, band interpolation and Boltzmann transport (20 atoms, 8 bands, 514 irreducible k-points): 6 s on 4 vCPUs (AMD EPYC).", "Together these used 32 vCPU-minutes."]}}